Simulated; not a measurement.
{"material": "amorphous SiO₂/largely crystalline HfO₂ with an oxide layer of 75% Dy and 25% Sr", "family": "dipole layers between amorphous silica and largely crystalline hafnia", "design": {"dopant": "Dy", "codopant": "Sr", "share": 25}, "added_cations_1e14_per_cm2": {"Dy": 5.44, "Sr": 1.81}, "method": "Learned potentials made this structure. NEP89 quenched the two films, and PET-MAD relaxed them, and then, with every mass set to 25 u, melted the middle of the stack at 5000 K, held it at 3200 K for 4.5 ps, cooled it to 1400 K in 9 ps and then to 100 K, and relaxed it. r²SCAN in our DFT code at 500 eV (PAW, Γ point, dipole correction) then relaxed it for up to 12 steps, towards 0.12 eV/Å. Atoms tagged 0 stayed where the potentials put them, and those tagged 2 moved as one body. The undoped stacks' and crystalline oxides' values were calculated beforehand in our DFT code, with the same PAW files. A threshold shift is the vacuum step of a blank, which is the same stack with a layer of HfO₂, less this stack's. The learned potential is poor for open 4f shells, so it melted Y in place of Dy, and only the DFT relaxation tells the two apart. There Dy is trivalent, with its 4f electrons held in the core, so their levels are left out of the gap.", "check_against_measurements": "This method missed its check: for six elements, differences between mean shifts were 0.32 V off, where 0.25 was allowed and predicting no change gives 0.44. That supports a large change's direction, and not its size. The other quantities are unchecked. Measured with Dy alone, in other stacks: about −0.25 V from a 1 nm cap, of which an unknown share reached the interface (Van Elshocht et al., Journal of Vacuum Science and Technology B 27, 209, 2009). Measured with Sr alone, in other stacks: the most negative of five caps of unknown dose (Kirsch et al., Applied Physics Letters, 2008), whose shifts were 0.25 to 0.6 V in size (Sivasubramani et al., VLSI Symposium 2007).", "limits": "There is no silicon channel, gate metal or fixed charge, and the layer was put at the interface by hand. The potentials have no explicit long-range electrostatics. PET-MAD's energies favour large dipoles more than r²SCAN's do, so it probably exaggerates differences between layers. The slab's free faces can set its gap. The melt's height is fixed by an assumed volume for each oxide, which the added thickness mostly repeats.", "note": "This is one small glass. Its step scatters from glass to glass by 0.6 to 1.2 V, depending on the layer, so only the mean of many is a prediction. A state's shares are as our DFT code divides it among the atoms, and another division would give other shares.", "caution": "Some of these results are doubtful; see the notes after them.", "zero_of_the_shifts": "The blank only adds HfO₂ to HfO₂, which should shift nothing, yet its vacuum step lies 0.26 ± 0.05 V from that of the stack with no layer, for an unknown cause. So the zero of these shifts is unsure by about that much, and those from the blank were mostly more negative than the measured ones.", "threshold_shift_of_all_cells_V": {"mean": -0.654, "standard_error": 0.077, "cells": 128, "mean_from_the_stack_with_no_layer": -0.39}, "r2SCAN": {"vacuum_step_hafnia_less_silica_eV": 0.043, "slab_gap_eV": 3.766, "highest_filled_state_shares": {"Si": 0.0, "O": 0.95, "Hf": 0.04, "Dy": 0.01, "Sr": 0.0}, "lowest_empty_state_shares": {"Si": 0.28, "O": 0.69, "Hf": 0.0, "Dy": 0.02, "Sr": 0.0}, "threshold_shift_V": -1.827, "largest_force_left_eV_per_angstrom": 0.111, "dopants": {"Dy": {"effective_coordination_number": 5.15, "oxygen_bond_angstrom": 2.274, "share_of_its_oxygens_on_Si": 0.58, "share_of_its_oxygens_on_Hf": 0.5}, "Sr": {"effective_coordination_number": 5.71, "oxygen_bond_angstrom": 2.561, "share_of_its_oxygens_on_Si": 0.38, "share_of_its_oxygens_on_Hf": 0.77}}, "Si_O_Si_bridges": 40, "oxygens_on_one_Si": 15, "O_O_bonds": 0}, "structure_from_the_learned_potentials": {"cell_angstrom": [10.5, 10.5, 29.0], "elements": "Si Si Si O O Si O Si O O O O O Si O Si O Si O O O Si O O Si O O O O O Si Si Si O Si Si O Si O O O O Si O Si O O O O O Si Si O O O Si Si O O O Si O O Si O O O O O O O O O O Hf O Hf Hf Hf O O Hf O O O O O O Hf Hf O Hf Hf O O Hf Hf O O Hf Hf Hf O O O Hf O Hf O Hf Hf O O O O O Hf O O Hf O O O O O O O O O O Hf O O O O O Hf O O Hf O O O Hf O Dy O O O Dy Dy Dy Dy O Dy O O O O Sr O O Sr", "tags": "0111111110000101010111011111001000110011111001111100000000010000100101112111222211211221122121221212212121112212111211221111212112112221212222211111111111111111111", "positions_angstrom": [[6.223, 4.49, 6.396], [6.333, 4.087, 9.533], [8.613, 2.739, 10.876], [3.941, 6.753, 13.447], [0.118, 7.092, 13.6], [1.494, 5.975, 10.444], [1.999, 5.294, 11.751], [2.906, 2.042, 13.579], [6.628, 5.2, 12.642], [4.187, 0.811, 5.745], [7.568, 8.087, 5.847], [6.368, 3.982, 7.924], [7.666, 4.291, 5.648], [6.49, 3.06, 16.683], [9.73, 7.758, 7.328], [6.164, 9.325, 12.018], [4.166, 2.169, 7.939], [8.81, 0.145, 12.782], [9.373, 4.705, 7.582], [8.919, 1.35, 11.673], [4.656, 9.886, 12.27], [3.48, 0.111, 11.428], [4.89, 8.663, 6.2], [4.02, 1.25, 14.406], [9.948, 7.638, 12.277], [7.306, 5.356, 10.007], [8.706, 6.696, 11.821], [6.549, 9.361, 10.448], [3.679, 10.112, 8.039], [10.27, 10.38, 7.056], [6.915, 9.424, 8.862], [9.988, 9.17, 8.07], [6.169, 7.696, 6.656], [6.127, 0.39, 8.221], [7.794, 5.375, 11.542], [5.286, 7.364, 14.021], [9.416, 6.224, 5.298], [9.2, 7.764, 5.793], [9.699, 2.996, 9.716], [0.774, 5.069, 9.344], [1.601, 2.288, 14.537], [0.534, 7.473, 10.89], [1.695, 8.421, 9.972], [8.571, 9.499, 8.747], [10.389, 3.931, 8.595], [6.196, 7.864, 12.695], [7.121, 2.769, 10.208], [8.765, 4.064, 11.843], [2.504, 7.039, 9.676], [9.519, 9.223, 12.246], [9.216, 4.729, 5.952], [3.746, 9.859, 6.419], [6.428, 7.874, 8.279], [5.076, 3.48, 5.79], [2.205, 9.547, 5.878], [0.645, 10.102, 5.722], [0.906, 2.618, 6.053], [0.977, 9.071, 8.69], [0.717, 1.18, 5.25], [4.904, 4.293, 10.191], [3.995, 2.358, 6.319], [5.842, 6.102, 6.358], [2.51, 2.918, 5.927], [4.596, 0.791, 8.702], [4.268, 0.885, 10.252], [0.59, 2.769, 7.673], [10.373, 3.712, 5.376], [2.454, 9.481, 10.862], [10.183, 8.895, 5.027], [6.29, 3.311, 18.323], [7.164, 10.312, 12.881], [5.445, 8.641, 15.048], [9.763, 4.72, 22.15], [9.753, 3.45, 17.98], [6.78, 7.677, 16.463], [7.494, 4.338, 16.464], [1.014, 0.585, 22.444], [6.263, 8.494, 23.54], [2.759, 3.247, 23.543], [6.263, 9.968, 22.151], [7.994, 6.036, 20.273], [9.766, 2.247, 19.781], [6.262, 1.995, 21.958], [4.526, 1.208, 20.25], [4.489, 8.688, 20.207], [4.511, 1.95, 23.916], [1.012, 1.956, 23.916], [4.543, 6.098, 20.19], [6.478, 2.003, 19.89], [9.762, 3.249, 23.543], [2.764, 9.97, 22.157], [8.153, 4.813, 18.541], [6.259, 3.246, 23.542], [9.595, 0.882, 18.265], [1.013, 7.204, 23.916], [9.766, 8.498, 23.545], [4.435, 10.076, 18.652], [2.763, 1.998, 21.957], [7.697, 9.515, 16.504], [4.512, 0.584, 22.442], [4.51, 5.832, 22.436], [9.836, 7.43, 19.786], [6.266, 7.244, 21.954], [5.731, 8.51, 18.062], [8.008, 1.951, 23.914], [1.03, 10.102, 18.5], [2.441, 6.299, 18.212], [2.601, 2.257, 19.908], [8.013, 7.201, 23.909], [1.012, 5.837, 22.44], [8.123, 10.002, 18.448], [1.008, 4.398, 23.969], [8.094, 3.376, 20.035], [2.714, 0.914, 18.477], [0.928, 3.43, 19.951], [4.511, 4.392, 23.964], [1.112, 4.802, 18.341], [9.822, 5.992, 18.313], [9.768, 2.0, 21.959], [2.763, 8.496, 23.543], [0.969, 8.633, 20.078], [7.359, 1.812, 16.112], [1.618, 4.41, 16.378], [6.363, 0.522, 18.58], [8.011, 4.393, 23.965], [7.974, 8.532, 19.79], [9.765, 9.97, 22.156], [6.685, 6.256, 18.047], [9.781, 3.895, 14.681], [6.262, 4.717, 22.151], [2.708, 7.48, 19.812], [0.944, 0.872, 20.244], [4.514, 7.199, 23.909], [2.761, 7.247, 21.956], [9.773, 7.25, 21.957], [2.721, 8.941, 18.287], [8.011, 5.832, 22.438], [8.474, 7.023, 15.656], [2.759, 4.72, 22.154], [8.012, 0.582, 22.443], [4.515, 9.64, 23.968], [8.011, 9.642, 23.968], [1.015, 9.646, 23.973], [6.128, 7.375, 19.808], [9.343, 0.485, 14.24], [1.258, 4.577, 14.294], [2.999, 3.512, 18.441], [9.927, 8.802, 18.08], [0.96, 0.443, 16.564], [8.058, 5.24, 14.584], [5.882, 0.322, 15.234], [9.857, 2.004, 15.931], [4.31, 5.031, 12.113], [2.591, 1.164, 12.232], [3.003, 1.886, 16.481], [1.003, 6.092, 20.31], [8.105, 0.821, 20.338], [4.999, 3.155, 16.11], [5.965, 6.284, 15.077], [10.095, 8.804, 15.569], [3.317, 3.577, 13.281], [4.481, 0.288, 16.765], [4.402, 5.195, 17.462]]}, "structure_after_r2SCAN": {"cell_angstrom": [10.5, 10.5, 29.0], "elements": "Si Si Si O O Si O Si O O O O O Si O Si O Si O O O Si O O Si O O O O O Si Si Si O Si Si O Si O O O O Si O Si O O O O O Si Si O O O Si Si O O O Si O O Si O O O O O O O O O O Hf O Hf Hf Hf O O Hf O O O O O O Hf Hf O Hf Hf O O Hf Hf O O Hf Hf Hf O O O Hf O Hf O Hf Hf O O O O O Hf O O Hf O O O O O O O O O O Hf O O O O O Hf O O Hf O O O Hf O Dy O O O Dy Dy Dy Dy O Dy O O O O Sr O O Sr", "tags": "0111111110000101010111011111001000110011111001111100000000010000100101112111222211211221122121221212212121112212111211221111212112112221212222211111111111111111111", "positions_angstrom": [[6.223, 4.49, 6.396], [6.35, 4.106, 9.533], [8.61, 2.719, 10.839], [3.973, 6.88, 13.478], [0.212, 7.082, 13.552], [1.532, 6.0, 10.399], [2.052, 5.384, 11.726], [2.923, 2.15, 13.506], [6.67, 5.244, 12.626], [4.187, 0.811, 5.745], [7.568, 8.087, 5.847], [6.368, 3.982, 7.924], [7.666, 4.291, 5.648], [6.662, 3.3, 16.563], [9.73, 7.758, 7.328], [6.185, 9.39, 12.01], [4.166, 2.169, 7.939], [8.859, 0.17, 12.74], [9.373, 4.705, 7.582], [8.95, 1.306, 11.561], [4.677, 9.947, 12.256], [3.481, 0.148, 11.43], [4.89, 8.663, 6.2], [4.067, 1.399, 14.322], [9.999, 7.639, 12.257], [7.368, 5.347, 9.982], [8.77, 6.661, 11.84], [6.555, 9.394, 10.436], [3.679, 10.112, 8.039], [10.27, 10.38, 7.056], [6.915, 9.434, 8.859], [9.988, 9.17, 8.07], [6.169, 7.696, 6.656], [6.127, 0.39, 8.221], [7.832, 5.357, 11.525], [5.321, 7.527, 14.017], [9.416, 6.224, 5.298], [9.2, 7.764, 5.793], [9.699, 2.99, 9.689], [0.783, 5.07, 9.336], [1.636, 2.456, 14.46], [0.556, 7.492, 10.856], [1.722, 8.44, 9.96], [8.571, 9.499, 8.747], [10.389, 3.931, 8.595], [6.225, 7.916, 12.647], [7.117, 2.765, 10.177], [8.764, 4.024, 11.818], [2.527, 7.068, 9.622], [9.553, 9.216, 12.25], [9.216, 4.729, 5.952], [3.746, 9.859, 6.419], [6.428, 7.874, 8.279], [5.076, 3.48, 5.79], [2.205, 9.547, 5.878], [0.645, 10.102, 5.722], [0.906, 2.618, 6.053], [0.977, 9.071, 8.69], [0.717, 1.18, 5.25], [4.937, 4.358, 10.197], [3.995, 2.358, 6.319], [5.842, 6.102, 6.358], [2.51, 2.918, 5.927], [4.596, 0.791, 8.702], [4.258, 0.911, 10.24], [0.59, 2.769, 7.673], [10.373, 3.712, 5.376], [2.469, 9.494, 10.867], [10.183, 8.895, 5.027], [6.429, 3.59, 18.19], [7.213, 10.363, 12.847], [5.525, 8.866, 14.95], [9.917, 5.039, 22.028], [9.894, 3.72, 17.853], [6.893, 7.957, 16.369], [7.637, 4.599, 16.351], [1.168, 0.904, 22.321], [6.417, 8.812, 23.418], [2.913, 3.565, 23.42], [6.417, 10.286, 22.029], [8.162, 6.333, 20.141], [9.91, 2.531, 19.654], [6.416, 2.313, 21.835], [4.673, 1.496, 20.13], [4.646, 8.975, 20.104], [4.665, 2.269, 23.793], [1.167, 2.274, 23.793], [4.699, 6.386, 20.069], [6.626, 2.3, 19.77], [9.917, 3.567, 23.42], [2.918, 10.289, 22.035], [8.314, 5.093, 18.42], [6.414, 3.564, 23.42], [9.732, 1.159, 18.129], [1.167, 7.522, 23.794], [9.92, 8.816, 23.422], [4.58, 10.361, 18.574], [2.917, 2.316, 21.835], [7.802, 9.792, 16.383], [4.666, 0.902, 22.32], [4.664, 6.15, 22.314], [9.979, 7.711, 19.666], [6.42, 7.562, 21.831], [5.906, 8.814, 17.974], [8.163, 2.269, 23.792], [1.178, 10.365, 18.408], [2.62, 6.548, 18.078], [2.745, 2.536, 19.79], [8.168, 7.519, 23.787], [1.166, 6.155, 22.318], [8.253, 10.29, 18.334], [1.163, 4.716, 23.847], [8.238, 3.67, 19.908], [2.846, 1.177, 18.375], [1.078, 3.718, 19.811], [4.665, 4.71, 23.841], [1.266, 5.07, 18.215], [9.983, 6.267, 18.187], [9.923, 2.318, 21.837], [2.918, 8.814, 23.42], [1.112, 8.915, 19.956], [7.549, 2.058, 16.009], [1.76, 4.622, 16.257], [6.502, 0.835, 18.444], [8.165, 4.711, 23.843], [8.118, 8.831, 19.682], [9.919, 10.288, 22.034], [6.836, 6.538, 17.933], [9.879, 4.107, 14.593], [6.416, 5.036, 22.028], [2.864, 7.743, 19.686], [1.081, 1.168, 20.126], [4.668, 7.517, 23.787], [2.916, 7.566, 21.833], [9.927, 7.568, 21.834], [2.875, 9.207, 18.19], [8.166, 6.151, 22.316], [8.579, 7.306, 15.541], [2.914, 5.038, 22.032], [8.166, 0.9, 22.32], [4.669, 9.959, 23.845], [8.165, 9.96, 23.846], [1.169, 9.964, 23.85], [6.287, 7.662, 19.699], [9.44, 0.603, 14.146], [1.345, 4.767, 14.182], [3.166, 3.761, 18.31], [10.052, 9.073, 17.969], [1.112, 0.663, 16.459], [8.21, 5.502, 14.503], [5.991, 0.582, 15.184], [9.986, 2.22, 15.837], [4.378, 5.164, 12.117], [2.572, 1.201, 12.209], [3.107, 2.122, 16.386], [1.165, 6.384, 20.176], [8.254, 1.12, 20.203], [5.179, 3.316, 15.958], [6.05, 6.489, 15.063], [10.243, 9.035, 15.494], [3.367, 3.663, 13.157], [4.582, 0.523, 16.674], [4.574, 5.42, 17.33]]}, "notes_on_the_results": {"known_limit": "Where our DFT code holds a lanthanide's 4f shell in the core, it uses pslibrary's PAW files with an added f projector. That projector was set by agreement with VASP, so a repeat in VASP isn't wholly independent. "}, "run_times": ["melt and quench of 2 cells with the learned potential PET-MAD, 64 runs (163 atoms): 3,008 to 5,317 s each on 4 vCPUs (AMD EPYC, Intel Xeon).", "r²SCAN relaxation in our DFT code, 128 runs (163 atoms): 132 to 800 s each on 16 vCPUs (AMD EPYC, Intel Xeon).", "HSE06 single point in our DFT code, 4 runs (163 atoms): 485 to 1,202 s each on 16 vCPUs (AMD EPYC, Intel Xeon)."]}